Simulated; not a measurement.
{"series": "Nb adatoms on metals' bcc (110) faces", "what_changes": "the substrate's metal", "about": "These values are gathered from the members' own records, and the series may have further members that aren't given here. A pair of members is compared in the methods that have both. The methods disagree on it if two put it in opposite orders, each by more than any stated margin, and it's otherwise too close to tell if one is within that margin. Signs are counted likewise. A percentage is null where the mean size is within the margin. Agreement between methods doesn't show that they're right.", "quantities": [{"quantity": "barrier for hopping, in the easiest direction, in eV", "methods_and_checks": ["Plane-wave PAW in the DFT code. Sites and paths were searched on a learned potential that was corrected to each member's first method, and were converged in every semilocal one, while any hybrid's values are single points. A barrier for hopping is the highest saddle on the lowest route that was found from the adatom's lowest site to a copy of it, less that site's energy. On flat faces, mostly of metals, r²SCAN+rVV10's barriers have a median error of 26% against 87 measurements, which misses our mark of 20%."], "members": [{"member": "V(110)", "note": "Its own record lists a doubt.", "PBEsol": 0.129, "r²SCAN+rVV10": 0.237, "RPBE": 0.136}, {"member": "Fe(110)", "note": "Its own record lists a doubt.", "RPBE": 0.172, "r²SCAN+rVV10": 0.199}, {"member": "Nb(110)", "note": "Its own record lists a doubt.", "r²SCAN+rVV10": 0.296, "PBEsol": 0.296, "RPBE": 0.268}, {"member": "Mo(110)", "r²SCAN+rVV10": 0.453, "PBEsol": 0.454, "RPBE": 0.433}, {"member": "Ta(110)", "note": "Its own record lists a doubt.", "r²SCAN+rVV10": 0.414, "PBEsol": 0.443, "RPBE": 0.455}, {"member": "W(110)", "r²SCAN+rVV10": 0.63, "PBEsol": 0.645, "RPBE": 0.617}], "agreement": {"margin": 0.02, "RPBE against r²SCAN+rVV10": {"on_each_member's_sign": {"agree": 6, "disagree": 0}, "on_each_pair's_order": {"agree": 13, "disagree": 2}, "mean_difference": -0.0247, "mean_absolute_difference_as_percent_of_the_mean_size": 10.3, "mean_absolute_difference_in_changes_between_members_as_percent_of_their_mean_size": 26.1}, "PBEsol against r²SCAN+rVV10": {"on_each_member's_sign": {"agree": 5, "disagree": 0}, "on_each_pair's_order": {"agree": 9, "disagree": 0, "too_close_to_tell": 1}, "mean_difference": -0.0126, "mean_absolute_difference_as_percent_of_the_mean_size": 7.5, "mean_absolute_difference_in_changes_between_members_as_percent_of_their_mean_size": 30.6}}}, {"quantity": "adsorption energy, in eV", "methods_and_checks": ["Plane-wave PAW in the DFT code. Sites and paths were searched on a learned potential that was corrected to each member's first method, and were converged in every semilocal one, while any hybrid's values are single points. An adsorption energy is from the clean slab and the free atom, and is negative where the atom binds. Against 26 measured adsorption energies of metal atoms, nearly all on metals, r²SCAN+rVV10's median error is 26% (0.53 eV; always guessing the measured median gives 15%), and it binds too strongly in 21. That misses our mark of 10%."], "members": [{"member": "V(110)", "note": "Its own record lists a doubt.", "PBEsol": -6.556, "r²SCAN+rVV10": -5.595, "RPBE": -5.393}, {"member": "Fe(110)", "note": "Its own record lists a doubt.", "RPBE": -6.032, "r²SCAN+rVV10": -6.243}, {"member": "Nb(110)", "note": "Its own record lists a doubt.", "r²SCAN+rVV10": -5.354, "PBEsol": -6.141, "RPBE": -5.054}, {"member": "Mo(110)", "r²SCAN+rVV10": -5.981, "PBEsol": -6.808, "RPBE": -5.667}, {"member": "Ta(110)", "note": "Its own record lists a doubt.", "r²SCAN+rVV10": -5.845, "PBEsol": -6.549, "RPBE": -5.47}, {"member": "W(110)", "r²SCAN+rVV10": -6.407, "PBEsol": -7.17, "RPBE": -6.073}], "agreement": {"margin": 0.02, "all methods": {"on_each_member's_sign": {"agree": 6, "disagree": 0}, "on_each_pair's_order": {"agree": 14, "disagree": 0, "too_close_to_tell": 1}}, "RPBE against r²SCAN+rVV10": {"on_each_member's_sign": {"agree": 6, "disagree": 0}, "on_each_pair's_order": {"agree": 15, "disagree": 0}, "mean_difference": 0.289, "mean_absolute_difference_as_percent_of_the_mean_size": 4.9, "mean_absolute_difference_in_changes_between_members_as_percent_of_their_mean_size": 17.0}, "PBEsol against r²SCAN+rVV10": {"on_each_member's_sign": {"agree": 5, "disagree": 0}, "on_each_pair's_order": {"agree": 9, "disagree": 0, "too_close_to_tell": 1}, "mean_difference": -0.808, "mean_absolute_difference_as_percent_of_the_mean_size": 13.9, "mean_absolute_difference_in_changes_between_members_as_percent_of_their_mean_size": 23.2}}}]}